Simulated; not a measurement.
{"formula": "KCrO3Cl", "space_group": "P2_1/c", "property": "Seebeck coefficient against doping and temperature", "of": {"carriers": "electrons"}, "method": {"name": "Boltzmann equation at a constant relaxation time, on r²SCAN's bands with spin–orbit coupling", "program": "The DFT code and BoltzTraP2 26.3.1", "known_error": "In our only tests with gaps over 1 eV in r²SCAN, on three oxides and TiCoSb, whose gaps reach 2.2 eV, it fell short of all 14 measured coefficients, typically by a third. Our checks add no k-points between the lines that a note describes, so a value can occasionally be off by several times what they show, above all where many bands cross near an edge, as in a supercell."}, "notes": ["Each mass is that of one parabolic band with as many electrons and the same conductivity or Seebeck coefficient.", "The values without an axis are for grains of all orientations side by side. In so low a symmetry the axes are the conductivity's principal ones, which are found anew at each doping and temperature.", "While one sign of carrier conducts, the coefficient depends on how the relaxation time changes with energy, and not on its length. The second set of values has scattering in proportion to the density of states, which in doped crystals missed measurements by more, nearly always falling short, and sometimes had the wrong sign.", "Doping only moves the Fermi level in the static crystal's bands, which is crude at 10²¹ per cm³. Phonon drag and polarons are left out, and whether the crystal can be so doped or so heated isn't calculated.", "The remaining notes are on the crystal's structure and ground state.", "In a chromate or an alkali metal's vanadate, the gap in r²SCAN can be too wide, as four were by 15 to 23% in our tests."], "caution": "Some of these results are doubtful; see the notes after them.", "structure": {"cell": {"a": 8.099, "b": 7.273, "c": 7.732, "beta": 93.12}, "sites": [["K", "4e", 0.1737, 0.1433, 0.141], ["Cr", "4e", 0.2214, 0.623, 0.1368], ["Cl", "4e", 0.4485, 0.7193, 0.6533], ["O", "4e", 0.0709, 0.7336, 0.619], ["O", "4e", 0.2089, 0.5026, 0.3087], ["O", "4e", 0.2213, 0.0105, 0.4726]], "relaxed_in": "r²SCAN", "starting_structure": "a measured one from the Crystallography Open Database"}, "values": {"net_doping_per_cm3": [1e+18, 1e+19, 1e+20, 1e+21], "seebeck_coefficient_microvolt_per_K": {"300 K": [-749, -551, -354, -165], "600 K": [-832, -634, -436, -240], "900 K": [-868, -669, -471, -273]}, "seebeck_coefficient_with_scattering_by_density_of_states_microvolt_per_K": {"300 K": [-695, -497, -299, -106], "600 K": [-788, -589, -391, -196], "900 K": [-838, -639, -441, -245]}, "seebeck_coefficient_by_axis_microvolt_per_K": {"best conducting": {"300 K": [-742, -544, -346, -154], "600 K": [-820, -622, -423, -227], "900 K": [-856, -658, -459, -261]}, "second": {"300 K": [-742, -543, -346, -161], "600 K": [-865, -666, -468, -272], "900 K": [-894, -695, -497, -298]}, "third": {"300 K": [-786, -588, -391, -209], "600 K": [-830, -631, -433, -237], "900 K": [-864, -666, -468, -270]}}, "conductivity_over_relaxation_time_1e18_per_ohm_m_s": {"300 K": [0.002, 0.02, 0.2, 1.6], "600 K": [0.00097, 0.0097, 0.096, 0.89], "900 K": [0.00065, 0.0065, 0.065, 0.61]}, "conductivity_over_relaxation_time_by_axis_1e18_per_ohm_m_s": {"best conducting": {"300 K": [0.0037, 0.036, 0.36, 2.9], "600 K": [0.0016, 0.016, 0.16, 1.4], "900 K": [0.001, 0.01, 0.1, 0.95]}, "second": {"300 K": [0.0014, 0.014, 0.13, 1.1], "600 K": [0.00065, 0.0065, 0.065, 0.62], "900 K": [0.0005, 0.005, 0.05, 0.49]}, "third": {"300 K": [0.001, 0.01, 0.1, 0.9], "600 K": [0.00065, 0.0065, 0.064, 0.59], "900 K": [0.00043, 0.0043, 0.042, 0.4]}}, "fermi_level_above_the_conduction_band_bottom_eV": {"300 K": [-0.18, -0.12, -0.06, 0.01], "600 K": [-0.42, -0.3, -0.18, -0.05], "900 K": [-0.67, -0.49, -0.31, -0.13]}, "conductivity_mass_in_electron_masses": {"300 K": [14, 14, 14, 17], "600 K": [29, 29, 29, 32], "900 K": [43, 43, 44, 46]}, "seebeck_mass_in_electron_masses": {"300 K": [7.2, 7.2, 7.2, 7.0], "600 K": [6.9, 6.9, 6.9, 6.7], "900 K": [6.0, 6.0, 6.0, 5.9]}, "highest_power_factor_over_relaxation_time_1e10_W_per_m_K2_s": {"300 K": 4.5, "600 K": 5.1, "900 K": 4.6}, "doping_at_that_power_factor_per_cm3": {"300 K": 8e+20, "600 K": 1e+21, "900 K": 1e+21}, "seebeck_coefficient_at_that_power_factor_microvolt_per_K": {"300 K": -186, "600 K": -240, "900 K": -273}, "gap_of_these_bands_eV": 3.1}, "ground_state": {"method": "r²SCAN", "program": "dft", "energy_above_hull_meV_per_atom": 9, "magnetic_order": "none"}, "notes_on_the_results": {"notes": ["The electrons are so heavy that they may hop rather than move in bands, which the calculation assumes.", "The bands have a gap of 3.10 eV, against a gap of 3.10 eV without spin–orbit coupling.", "Within 0.3 eV of their bottom, the conduction bands have minima at the zone-boundary point k = (0.5, 0, 0) (one valley), at the zone-boundary point k = (0.5, 0, 0) (one valley, 0.06 eV higher), at Γ (one valley, 0.09 eV higher), at Γ (one valley, 0.11 eV higher) and further off at other points. Here k is in the reciprocal axes of the conventional cell. Valleys with a barrier of under 15 meV between them count as one. Where two bands cross, the interpolation can make the crossing look like a valley.", "The sums count the calculated bands' states within 1.2 eV of the band edges, with BoltzTraP2's limit on the Fermi function's argument (fd._FD_XMAX) set to 60. For the second set, our script finds the mean squared velocity at each energy in bins of 0.005 meV, on up to eight randomly shifted k-meshes.", "BoltzTraP2 interpolated the bands from 124 k-points that symmetry leaves distinct, and misses further points near the edges by about 2 meV. The crystal's lattice planes lie up to 8.1 Å apart, so each k-point near a band edge was put on a line of 12 across the zone, at right angles to those planes. As a check, the sums were repeated with lines of half as many, and with a Fourier series that is smoother from one line to the next, each time with other random shifts. That changes the given tables of Seebeck coefficients and conductivities by 5% or less, with a coefficient's size taken as at least 86 μV/K and at most 500.", "The highest power factor is sought among the dopings of 10¹⁷ to 10²¹ per cm³ that give the coefficient the carriers' own sign, and leave the Fermi level within 0.5 eV of the gap. At 600 and 900 K it is still rising at one of those limits."]}, "run_times": {"this_property": ["r²SCAN+SOC single point with band energies, 2 runs (24 atoms, 24 k-points): 33 s (bands at 36 k-points) and 35 s (bands at 32 k-points) on 16 vCPUs (AMD EPYC).", "r²SCAN+SOC single point with band energies (24 atoms, 24 k-points, bands at 98 k-points): 3.5 min on 16 vCPUs (Intel Xeon).", "BoltzTraP2, band interpolation and Boltzmann transport, 3 runs (24 atoms, 28 bands): from 20 s (64 irreducible k-points) to 22 s (124 irreducible k-points) on 4 vCPUs (AMD EPYC), summing to 63 s.", "BoltzTraP2, band interpolation and search for valleys (24 atoms, 28 bands, 32 irreducible k-points): 2 s on 4 vCPUs (AMD EPYC).", "Together these used 78 vCPU-minutes."]}}